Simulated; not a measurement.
{"formula": "Pt3Al", "space_group": "I4/mcm", "property": "core-level shift in X-ray photoemission", "of": {"line": "Al 2p", "reference": "aluminium, in space group 225"}, "method": {"name": "r²SCAN without spin–orbit coupling, with a core electron lifted to the Fermi level on one atom in a supercell of 32 atoms, and the valence electrons relaxed (ΔSCF). Our own script subtracts the reference crystal's result", "program": "VASP 6.6.1", "known_error": "In our tests on 43 lines of metals it missed the measured shifts by 0.3 eV on average, and Pd's and Pt's in intermetallics were about 0.6 too high."}, "notes": ["A positive shift is a higher binding energy than the reference's. The initial-state part is from the level's depth in the ground state, and the screening part is positive where the hole is screened less well than in the reference. Satellites, vibrations and surfaces are left out.", "The level's depth is from the crystal's own cell, and the screening part from two runs of the supercell with the same settings, with the hole and without. There the hole's atom is a species of its own, and the others may have softer PAW files.", "The reference was calculated at its measured structure."], "values": {"binding_energy_from_the_fermi_level_eV": 73.0, "binding_energy_shift_eV": 0.3, "initial_state_part_eV": -0.28, "screening_part_eV": 0.58, "counted_from": "the Fermi level", "reference_counted_from": "the Fermi level"}, "structure": {"cell": {"a": 5.469, "c": 7.894}, "sites": [["Pt", "4a", 0, 0, 0.25], ["Pt", "8h", 0.209, 0.709, 0], ["Al", "4b", 0, 0.5, 0.25]], "relaxed_in": "r²SCAN", "starting_structure": "a calculated one from the Materials Project"}, "ground_state": {"method": "r²SCAN", "program": "our DFT code", "energy_above_hull_meV_per_atom": 0, "magnetic_order": "none"}, "run_times": {"this_property": ["VASP, r²SCAN ground state with its core levels, 2 runs: 12 s (1 atom, 23×23×23 k-mesh) and 92 s (8 atoms, 9×9×9 k-mesh) on 16 vCPUs (AMD EPYC).", "VASP, r²SCAN ΔSCF core-level binding energy from a ground state and a core-hole run, 2 runs: 77 s (27 atoms, 4×4×4 k-mesh) and 3.6 min (32 atoms, 48 k-points) on 16 vCPUs (AMD EPYC).", "Together these used 1.8 vCPU-hours.", "Its runs, timed or not, include those on its reference."]}}